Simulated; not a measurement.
{"formula": "NbOF3", "space_group": "P-42_1m", "property": "relaxed structure and formation energy", "method": {"name": "r²SCAN+rVV10", "program": "dft", "known_error": "On crystals of molecules or chains in our tests, it missed measured formation enthalpies by 0.07 eV per atom and volumes by 3% on average; but in 131 F-rich crystals, r²SCAN+rVV10, mostly without a U, made every volume smaller than the measured one, by 6% on average. Its competing phases and elements may have used any of our builds. Put on one zero, their energies agreed within 0.13 meV per atom in nine of ten, but about one magnetic run in fifty ended in another state."}, "notes": ["The hull is built from a list of measured and predicted phases of these elements, in the same method. Most of those were relaxed by a learned potential and then loosely by DFT, which in a few left the potential's cell as it was.", "In our tests the cohesive energies of 22 transition metals missed by 0.4 eV per atom on average, and a compound carries its elements' errors in proportion.", "A label such as F1 counts that element's sites, in the structure's order.", "The formation energy is relative to bcc Nb, O₂ molecules and F₂ molecules.", "In a wide-gap oxide of Ti, V, Nb, Ta, Mo or W, the gap in r²SCAN+rVV10 is typically 0 to 15% below the measured edge of absorption, by our tests."], "structure": {"cell": {"a": 8.292, "c": 3.85}, "sites": [["Nb", "4e", 0.1462, 0.6462, 0.2062], ["O", "4e", 0.1284, 0.6284, 0.7421], ["F", "4e", 0.3961, 0.8961, 0.7545], ["F", "8f", 0.1341, 0.1221, 0.7513]], "relaxed_in": "r²SCAN+rVV10", "before_relaxation": {"source": "a calculated one from the Open Quantum Materials Database", "space_group": "P-42_1m", "cell": {"a": 8.072, "c": 3.813}, "sites": [["Nb", "4e", 0.151, 0.651, 0.2211], ["O", "4e", 0.1265, 0.6265, 0.7429], ["F", "4e", 0.3899, 0.8899, 0.7528], ["F", "8f", 0.12, 0.1234, 0.7503]]}}, "values": {"formation_energy_eV_per_atom": -3.228, "energy_above_hull_meV_per_atom": 61, "cohesive_energy_eV_per_atom": 5.68, "band_gap_eV": 4.44, "gap_is_direct": false, "least_direct_gap_eV": 4.5, "density_g_per_cm3": 4.16, "volume_Å3_per_atom": 13.24, "magnetic_order": "none", "dimensions_of_bonding": 1, "is_polar": false, "nearest_neighbours_Å": {"Nb–O": 1.8, "Nb–F": 1.84}, "neighbours": {"Nb": "2 O at 1.80 and 2.07 Å and 4 F (2 at 1.84 and 2 at 2.11 Å) [NbO₂F₄ octahedron, uneven bonds, angles 71 to 102°]", "O": "2 Nb at 1.80 and 2.07 Å (168° apart)", "F1": "2 Nb at 2.11 Å (109° apart)", "F2": "1 Nb at 1.84 Å"}, "shortest_distances_of_other_pairs_Å": {"Nb–Nb": 3.43}, "lowest_mixture_of_other_formulas": [{"formula": "NbF5", "space_group": "C2/m", "share_of_atoms": 0.6, "formation_energy_eV_per_atom": -3.36, "structure_is_from": "the Materials Project"}, {"formula": "NbO2F", "space_group": "P3_121", "share_of_atoms": 0.4, "formation_energy_eV_per_atom": -3.109, "structure_is_from": "our own calculations"}], "energy_above_that_mixture_meV_per_atom": 31}, "notes_on_the_results": {"notes": ["DFT reaches this structure both by itself and after a learned potential has taken the relaxation's first steps. No distortion of lower symmetry was looked for, except any that an order of spins or orbitals brings, so the crystal may be unstable against one.", "Through its 2 O and 4 F, Nb shares an edge with 1 Nb, and corners with 2 Nb (Nb–O–Nb 168°).", "The strongest bonds, judged by their lengths, form chains, and the shortest contact between those is F–F at 2.86 Å.", "The crystal lies 61 meV per atom above another structure of this formula, one from our own calculations in space group Cmcm. That structure has a formation energy of −3.289 eV per atom and 12.8 Å³ per atom, and is listed with 10 atoms in its primitive cell. On its own mesh of k-points, that structure's gap is 3.0 eV in r²SCAN+rVV10.", "No moments survive from a start with parallel spins.", "The band gap is indirect, from a point near k = (0.38, 0.38, 0.1) to Γ. The least direct gap lies at Γ. Here k is in the reciprocal axes of the conventional cell."]}, "run_times": {"relaxation_and_ground_state": ["The learned potential PET-MAD, first guess at the structure, which DFT may not use (20 atoms): 14 s on 4 vCPUs (Intel Xeon).", "r²SCAN+rVV10 single point, 2 runs (20 atoms, 32 k-points, spin-polarised): 18 to 19 s each on 4 vCPUs (Intel Xeon).", "r²SCAN+rVV10 relaxation, 3 runs (20 atoms): from 11 s (24 k-points, 6 steps) to 16 s (32 k-points, 8 steps) on 4 vCPUs (AMD EPYC), summing to 40 s.", "r²SCAN+rVV10 relaxation (20 atoms, 160 k-points, 2 steps): 8 s on 16 vCPUs (Intel Xeon).", "r²SCAN+rVV10 single point with band energies (20 atoms, 32 k-points, bands at 34 k-points): 7 s on 16 vCPUs (Intel Xeon).", "r²SCAN+rVV10 single point with band energies (20 atoms, 32 k-points, bands at 15 k-points): 13 s on 4 vCPUs (Intel Xeon).", "Together these used 11 vCPU-minutes."]}}